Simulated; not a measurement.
{"formula": "C2H10MgN8O4", "space_group": "P2_1/c", "property": "spin–orbit splittings at the band edges", "method": {"name": "r²SCAN with spin–orbit coupling", "program": "dft", "known_error": "In our tests on 11 semiconductors with no atom heavier than tellurium, r²SCAN's split-off energies were typically 5% under the measured ones (in Carrier and Wei, arXiv:cond-mat/0403409), while its gaps are usually too narrow, and its spin splittings have had only one test against measurement (Sakano et al., arXiv:1205.3005)."}, "notes": ["The bands, and so the gap, were made self-consistent with spin–orbit coupling, with no atom moved.", "The crystal has an inversion, which with time reversal keeps every level twofold, so no band's spins are split.", "Coordinates of k are in the reciprocal axes of the conventional cell.", "The remaining notes are on the crystal's structure and ground state.", "In a crystal of molecules, the gap in r²SCAN+rVV10 was typically 35 to 45% narrower than by G₀W₀ in our tests."], "values": {"r²SCAN_gap_without_the_coupling_eV": 5.63, "r²SCAN_gap_with_the_coupling_eV": 5.63, "valence_top_at": "near k = (0.42, 0, 0)", "conduction_bottom_at": "near k = (0.17, 0, 0)", "valence_spin_splitting_meV": 0, "valence_spin_splitting_coefficient_α_eV_Å": 0, "conduction_spin_splitting_meV": 0, "conduction_spin_splitting_coefficient_α_eV_Å": 0}, "structure": {"cell": {"a": 5.677, "b": 11.589, "c": 6.739, "beta": 96.77}, "sites": [["Mg", "2a", 0, 0, 0], ["C", "4e", 0.0774, 0.2214, 0.4842], ["O", "4e", 0.2259, 0.5447, 0.7494], ["O", "4e", 0.2303, 0.5486, 0.3023], ["N", "4e", 0.1632, 0.1728, 0.0186], ["N", "4e", 0.2452, 0.1421, 0.5297], ["N", "4e", 0.392, 0.1879, 0.0882], ["N", "4e", 0.4405, 0.2025, 0.5947], ["H", "4e", 0.1028, 0.7015, 0.0746], ["H", "4e", 0.2401, 0.013, 0.3565], ["H", "4e", 0.2519, 0.0117, 0.705], ["H", "4e", 0.3299, 0.6098, 0.796], ["H", "4e", 0.3841, 0.5881, 0.3403]], "relaxed_in": "r²SCAN+rVV10", "starting_structure": "a measured one from the Crystallography Open Database"}, "ground_state": {"method": "r²SCAN+rVV10", "program": "dft", "energy_above_hull_meV_per_atom": 183, "magnetic_order": "none"}, "notes_on_the_results": {"notes": ["Without the coupling, neither edge is a threefold level that lies clear of the other bands, so no split-off energy is given."]}, "run_times": {"this_property": ["r²SCAN single point, 2 runs (50 atoms): 10 s (24 k-points) and 19 s (84 k-points) on 16 vCPUs (Intel Xeon).", "r²SCAN single point with band energies, 2 runs (50 atoms, 24 k-points): 18 s (bands at 30 k-points) and 95 s (bands at 81 k-points) on 16 vCPUs (Intel Xeon).", "r²SCAN+SOC single point with band energies (50 atoms, 24 k-points, with a search for the band edges over many further k-points): 34 s on 16 vCPUs (Intel Xeon).", "Together these used 47 vCPU-minutes."]}}